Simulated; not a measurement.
{"formula": "Sc12Ni6Si", "space_group": "Im-3", "property": "relaxed structure and formation energy", "method": {"name": "r²SCAN", "program": "dft", "known_error": "On alloys and other crystals with few anions or none in our tests, it missed measured formation enthalpies by 0.05 eV per atom and volumes by 1.5% on average. Its competing phases and elements may have used any of our builds. Put on one zero, their energies agreed within 0.13 meV per atom in nine of ten, but about one magnetic run in fifty ended in another state."}, "notes": ["A learned potential took the relaxation's first steps, and DFT finished it. No distortion of lower symmetry was looked for, except any that an order of spins or orbitals brings, so the crystal may be unstable against one.", "The hull is built from a list of measured and predicted phases of these elements, in the same method. Most of those were relaxed by a learned potential and then loosely by DFT, which in a few left the potential's cell as it was.", "In our tests the cohesive energies of 22 transition metals missed by 0.4 eV per atom on average, and a compound carries its elements' errors in proportion.", "The states at the Fermi level are averaged over about 0.1 eV.", "The formation energy is relative to hcp Sc (ferromagnetic in r²SCAN, unlike the real metal; the moments lower that metal by about 40 meV per Sc atom), ferromagnetic fcc Ni and diamond Si.", "Our list of phases has no other structure of this formula, so none was compared."], "caution": "Some of these results are doubtful; see the notes after them.", "structure": {"cell": {"a": 8.93}, "sites": [["Sc", "24g", 0, 0.1867, 0.2965], ["Ni", "12e", 0.1328, 0, 0.5], ["Si", "2a", 0, 0, 0]], "relaxed_in": "r²SCAN", "before_relaxation": {"source": "a calculated one from the Alexandria database", "space_group": "Im-3", "cell": {"a": 8.96}, "sites": [["Sc", "24g", 0, 0.1867, 0.2945], ["Ni", "12e", 0.1332, 0, 0.5], ["Si", "2a", 0, 0, 0]]}}, "values": {"formation_energy_eV_per_atom": -0.39, "energy_above_hull_meV_per_atom": 35, "cohesive_energy_eV_per_atom": 4.65, "band_gap_eV": 0.0, "states_at_fermi_level_per_eV_per_atom": 1.17, "unenhanced_sommerfeld_coefficient_mJ_per_K2_per_mol_of_atoms": 2.76, "density_g_per_cm3": 4.29, "volume_Å3_per_atom": 18.74, "magnetic_order": "ferromagnetic", "kind_of_order_is_decided_in_this_method": false, "net_moment_μB_per_formula_unit": 0.69, "dimensions_of_bonding": 3, "is_polar": false, "nearest_neighbours_Å": {"Ni–Ni": 2.37, "Sc–Ni": 2.43, "Sc–Si": 3.13}, "neighbours": {"Sc": "4 Ni (1 at 2.43, 2 at 2.74 and 1 at 3.16 Å), 1 Si at 3.13 Å and 9 Sc (4 at 3.28, 1 at 3.33 and 4 at 3.34 Å)", "Ni": "1 Ni at 2.37 Å and 8 Sc (2 at 2.43, 4 at 2.74 and 2 at 3.16 Å)", "Si": "12 Sc at 3.13 Å [icosahedron]"}, "lowest_mixture_of_other_formulas": [{"formula": "Sc2Ni", "space_group": "Pnma", "share_of_atoms": 0.684, "formation_energy_eV_per_atom": -0.337, "structure_is_by_analogy": true}, {"formula": "ScNi", "space_group": "Pm-3m", "share_of_atoms": 0.175, "formation_energy_eV_per_atom": -0.466, "structure_is_from": "the Materials Project"}, {"formula": "Sc5Si3", "space_group": "P6_3/mcm", "share_of_atoms": 0.14, "formation_energy_eV_per_atom": -0.81, "structure_is_from": "the Materials Project"}], "energy_above_that_mixture_meV_per_atom": 35}, "notes_on_the_results": {"notes": ["Its moments are too faint for the states to be ranked, so the kind of order isn't decided.", "The relaxed crystal is itself among the listed phases, one from Alexandria.", "DFT often gives a metal weak moments that the real one lacks, so this one's may not be real."]}, "run_times": {"relaxation_and_ground_state": ["The learned potential PET-OMat, first guess at the structure, which DFT may not use (19 atoms): 7 s on 4 vCPUs (Intel Xeon).", "r²SCAN single point, 4 runs (19 atoms): from 11 s (5×5×5 k-mesh, light settings) to 30 s (3×3×3 k-mesh, spin-polarised) on 4 vCPUs (Intel Xeon), summing to 90 s.", "r²SCAN single point, 6 runs (spin-polarised): from 7 s (19 atoms, 6×6×6 k-mesh, light settings) to 29 s (38 atoms, 108 k-points, light settings) on 16 vCPUs, summing to 2.0 min.", "r²SCAN relaxation (19 atoms, 5×5×5 k-mesh, spin-polarised, 5 steps): 23 s on 16 vCPUs (AMD EPYC).", "r²SCAN single point with band energies (19 atoms, 256 k-points, bands at 59 k-points, spin-polarised): 38 s on 16 vCPUs (Intel Xeon).", "Together these used 54 vCPU-minutes."]}}